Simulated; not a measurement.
{"material": "amorphous Hf₄₀La₃₆Zr₂₄ oxynitride with 25% N", "nominal_atomic_percent": {"Hf": 15.28, "La": 13.75, "N": 15.45, "O": 46.35, "Zr": 9.17}, "how_its_cells_were_made": "The learned potential PET-MAD-S 1.6 cooled 6 melts of about 100 atoms (starting temperature 4400 to 4500 K) at 98 to 290 K/ps, with its pressure corrected to DFT's, to 45% of their starting temperature, and then to 300 K in a few ps. VASP, in r²SCAN+rVV10 without spin, then relaxed each glass's atoms and volume at 0 K. Springs kept the hot anions from pairing. So fast a quench leaves more disorder than a real glass has, and the composition may really crystallise or unmix.", "cells": 6, "density": {"method": "The volume that VASP's r²SCAN+rVV10 gave after the learned potential's quench.", "known_error": "It was 4% from the measured density (root mean square) in 45 oxide glasses and dense films.", "g_per_cm3": 7.29}, "thermal_conductivity": {"method": "Calculated by the harmonic theory of Allen and Feldman, in r²SCAN+rVV10 without spin, by our plane-wave PAW DFT code. That relaxed each cell's atoms again at its volume, to 0.003 eV/Å, and found its force constants by perturbation theory, at 500 eV and Γ. They were interpolated to 4×4×4 wavevectors, with the long-ranged forces of the Born charges. A mode's diffusivity sums its couplings to the others by the heat flux, and we gave that sum's delta function a Gaussian's standard deviation of 0.94 to 1 meV, which is four spacings of the lower half of the modes. The modes have Bose–Einstein statistics, and the structure is frozen at every temperature. Anharmonicity, the long free paths of sound waves, any electrons' heat and a film's interfaces are left out.", "known_error": "It usually reads low, and it failed its check on films. For about 55 bulk oxide glasses at room temperature, it gave a median 0.8 of the measured value, and 0.65 to 1.1 for eight in ten. About a quarter of those were measured as diffusivities, which we multiplied by our own heat capacities. For 19 oxide and nitride films the median was 0.8 too, but that range was 0.5 to 1.6, and it predicted the changes between one laboratory's films no better than assuming none. In–Zn and In–Ga–Zn oxides read 0.45 to 0.75, and no oxide of Hf or Zr could be checked. Other temperatures are nearly unchecked, and the cold values can be much lower still, as Si₃N₄'s was at 100 K.", "numerical_tests": "In tests on three to fourteen oxide cells each, other k-points, a higher cutoff or HSE06 moved the value at 300 K by under 2%. Twice the atoms moved Al₂O₃'s by 2%, and SiO₂'s by −1 ± 8%. VASP's force constants, with our own sum, agreed within 3% in two cells.", "at_300_k_w_per_m_k": 0.745, "its_standard_error_over_the_cells": 0.001, "by_cell_at_300_k_w_per_m_k": {"1": 0.745, "2": 0.742, "3": 0.748, "4": 0.748, "5": 0.74, "6": 0.746}, "thermal_diffusivity_at_300_k_mm2_per_s": 0.333, "by_temperature_w_per_m_k": {"100 K": 0.399, "150 K": 0.533, "200 K": 0.63, "250 K": 0.698, "300 K": 0.745, "400 K": 0.802, "500 K": 0.833, "600 K": 0.851}}, "minimum_thermal_conductivity": {"method": "Cahill and Pohl's formula, for comparison, with the speeds of sound from Voigt's averages of VASP's r²SCAN+rVV10 elastic constants. For those a learned potential proposed how the ions follow a strain.", "known_error": "For about 75 oxides and nitrides, the value at 300 K was a median 1.0 times the measured one, and 0.7 to 1.6 for eight in ten. Such cells' Young's moduli average about a fifth under the measured ones, so the speeds are probably a tenth low.", "longitudinal_and_transverse_speeds_km_per_s": [4.7, 2.39], "at_300_k_w_per_m_k": 0.81, "at_high_temperature_w_per_m_k": 0.88}, "thermodynamics": {"method": "Our harmonic sums over the same r²SCAN+rVV10 modes of our DFT code, at constant volume.", "known_error": "They weren't checked against measurements. They leave out anharmonicity, expansion, the glass transition and the configurational entropy.", "heat_capacity_j_per_g_k": {"100 K": 0.141, "150 K": 0.204, "200 K": 0.25, "250 K": 0.283, "300 K": 0.307, "400 K": 0.337, "500 K": 0.353, "600 K": 0.363}, "vibrational_entropy_at_300_k_j_per_k_and_mole_of_atoms": 22.6, "zero_point_energy_mev_per_atom": 60.9}, "vibrations": {"method": "Our sums over the same harmonic r²SCAN+rVV10 modes and Allen–Feldman diffusivities of our DFT code, with the cells pooled. A participation ratio is 1 where all atoms share a mode's energy equally.", "known_error": "They weren't checked against measurements. In four cells of various glasses, VASP's wavenumbers agreed within about 5 cm⁻¹ (root mean square). So small a cell describes the lowest band poorly, and overstates a localised mode's participation ratio.", "columns": ["per cent of the modes", "their mean diffusivity in mm²/s", "per cent of the conductivity at 300 K", "their mean participation ratio at Γ", "per cent of the infrared intensity at Γ, by the Born charges of every cell"], "by_wavenumber_per_cm": {"0 to 50": [2.5, 0.738, 6.9, 0.19, 0.3], "50 to 100": [10.1, 0.466, 17.6, 0.25, 1.0], "100 to 150": [11.6, 0.391, 16.7, 0.28, 2.6], "150 to 200": [10.0, 0.32, 11.4, 0.34, 4.5], "200 to 250": [8.5, 0.245, 7.2, 0.34, 7.0], "250 to 300": [7.8, 0.238, 6.1, 0.32, 12.7], "300 to 350": [7.2, 0.286, 6.4, 0.32, 17.6], "350 to 400": [7.1, 0.311, 6.5, 0.31, 16.0], "400 to 450": [6.7, 0.318, 5.8, 0.3, 10.0], "450 to 500": [6.8, 0.297, 5.0, 0.29, 6.7], "500 to 550": [6.1, 0.286, 4.0, 0.27, 9.1], "550 to 600": [4.7, 0.285, 2.8, 0.26, 5.1], "600 to 650": [3.1, 0.272, 1.6, 0.24, 2.5], "650 to 700": [2.9, 0.239, 1.2, 0.2, 1.5], "700 to 750": [2.6, 0.141, 0.6, 0.13, 1.5], "750 to 800": [1.4, 0.074, 0.1, 0.07, 0.7], "800 to 850": [0.7, 0.038, 0.0, 0.03, 0.9], "850 to 900": [0.2, 0.045, 0.0, 0.02, 0.4]}}, "dielectric_response": {"method": "Perturbation theory in r²SCAN+rVV10 by our DFT code, on a shifted 2×2×2 mesh, with the ions' part from the harmonic modes at Γ. One soft mode can dominate that part in a cell, so these are medians over every cell.", "known_error": "These weren't themselves checked against measurements. In 356 oxide cells both constants were a median 2% above those of a method in VASP, whose static constant erred by about 25% against measured oxides. That one was 1.6 to 1.8 times too high for five of nine films with much La or Zr, and only 0.4 to 0.6 of the four highest measured constants, those of Nb₂O₅, SrTa₂O₆, LaLuO₃ and a bismuth borate.", "electronic_dielectric_constant": 5.03, "static_dielectric_constant": 24.6, "mean_born_charges_e": {"Hf": 4.66, "La": 4.27, "N": -3.22, "O": -2.66, "Zr": 4.75}}, "notes_on_the_results": {"remarks": ["1 of the 6 melts showed Bragg peaks at first, and ended amorphous only when cooled again, faster."]}, "run_times": ["r²SCAN+rVV10 relaxation, perturbation theory with a field and Allen–Feldman sums in our DFT code, 6 runs (97 to 102 atoms): 713 to 951 s each on 16 vCPUs (AMD EPYC)."]}